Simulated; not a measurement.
{"formula": "Sc2Rh2Au", "space_group": "P4/mbm", "property": "electric field gradients and quadrupole couplings", "method": {"name": "r²SCAN", "program": "dft", "known_error": "These runs use's own PAW data, which differ from the ground state's."}, "notes": ["The gradients are for atoms at rest. Vzz is the tensor's principal value of largest size. A coupling is the size of eQVzz/h, for the isotope's tabulated quadrupole moment Q (Stone, IAEA, INDC(NDS)-0833, 2021).", "Spin–orbit coupling is left out, which can move the gradients at and beside Au. In our tests it moved some heavy elements' by next to nothing, and Bi's in Bi₂Se₃ by over half."], "caution": "Some of these results are doubtful; see the notes after them.", "structure": {"cell": {"a": 7.173, "c": 3.377}, "sites": [["Sc", "4g", 0.167, 0.667, 0], ["Rh", "4h", 0.3639, 0.8639, 0.5], ["Au", "2b", 0, 0, 0.5]], "relaxed_in": "r²SCAN", "starting_structure": "a calculated one from the Alexandria database"}, "values": {"sites": {"Sc": {"Vzz_1e21_V_per_m2": 2.98, "asymmetry": 0.76, "isotope": "45Sc", "quadrupole_coupling_size_MHz": 15.9, "highest_NQR_line_MHz": 3.19}, "Rh": {"Vzz_1e21_V_per_m2": -7.56, "asymmetry": 0.96}, "Au": {"Vzz_1e21_V_per_m2": 31.8, "asymmetry": 0.0, "Vzz_axis": "along c", "isotope": "197Au", "quadrupole_coupling_size_MHz": 420, "highest_NQR_line_MHz": 210}}}, "ground_state": {"method": "r²SCAN", "program": "dft", "energy_above_hull_meV_per_atom": 102, "magnetic_order": "none"}, "notes_on_the_results": {"notes": ["By Löwdin's projections in the DFT code, Au's d orbitals hold 9.66 electrons, and dxy + dx²−y² − (dxz + dyz)/2 − dz² is −0.07, with z along the axis of Vzz. These counts move charge from anions to cations, so they compare only between sites with like neighbours, and to about 0.03 electron. A positive imbalance makes Vzz more positive, but uneven p orbitals, which aren't counted, often outweigh it.", "The gradient at Au is less sure than the known error says. Those of linear gold(I) were 11 to 38% too small, and those of square-planar gold(III) up to 1.9 mm/s off, most of all where the measured one is near zero.", "At Sc and Rh, a coarser mesh of k-points may change the gradient by up to a quarter, or by 0.04 × 10²¹ V/m² where it is small.", "Where the asymmetry is near 1, Vzz's sign and axis say little."]}, "run_times": {"this_property": ["r²SCAN single point with electric field gradients (10 atoms, 2,176 k-points): 97 s on 4 vCPUs (Intel Xeon).", "r²SCAN single point with electric field gradients on a coarser k-mesh as a check (10 atoms, 1,078 k-points): 68 s on 4 vCPUs (Intel Xeon).", "r²SCAN single point (10 atoms, 500 k-points): 17 s on 4 vCPUs (AMD EPYC).", "Together these used 12 vCPU-minutes."]}}